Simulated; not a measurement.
{"formula": "CrMnAl", "space_group": "I4mm", "property": "band gap", "method": {"name": "HSE06, without phonons or spin–orbit coupling", "program": "dft", "known_error": "In our tests HSE06 closed several narrow gaps, of up to 0.3 eV, and an optical one of 0.75 eV. A zero can also be false where the real crystal has a lower symmetry."}, "notes": ["The remaining notes are on the crystal's structure and ground state.", "r²SCAN puts the magnetic metals Cr, Fe and Co too low in energy beside many of their compounds, so one that has been made can seem unstable, most of all where that element is among its competing phases.", "r²SCAN can give a metal moments that are too large, or that the real one lacks, and can choose the wrong order.", "r²SCAN's large moments on Cr or Mn made several metals' volumes over 5% too large in our tests."], "structure": {"cell": {"a": 3.107, "c": 8.731}, "sites": [["Cr", "2a", 0, 0, 0], ["Mn", "2a", 0, 0, 0.3448], ["Al", "2a", 0, 0, 0.6751]], "relaxed_in": "r²SCAN", "starting_structure": "a calculated one from the Alexandria database"}, "values": {"band_gap_eV": 0.0}, "ground_state": {"method": "r²SCAN", "program": "dft", "energy_above_hull_meV_per_atom": 63, "band_gap_eV": 0.0, "magnetic_order": "antiferromagnetic"}, "run_times": {"this_property": ["HSE06 single point with band energies (6 atoms, 243 k-points, bands at 12 k-points, spin-polarised): 29 s on 16 vCPUs (AMD EPYC).", "HSE06 single point (6 atoms, 243 k-points, spin-polarised): 16 s on 16 vCPUs (AMD EPYC).", "Together these used 12 vCPU-minutes."]}}